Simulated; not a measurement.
{"formula": "LaAu3Ga2", "space_group": "C2/m", "property": "orbital make-up of the electronic states", "method": {"name": "r²SCAN, with Löwdin's projections of the states", "program": "our DFT code", "known_error": "In our tests on 61 crystals, our DFT code and VASP agreed within 0.05 eV on a centre and 1 point on a share nine times in ten, but another choice of orbitals often changes a share by 10 to 60% of itself, and typically moves a centre by 0.1 eV, or by 0.3 for an early metal's d and 0.7 for a metal's p."}, "notes": ["Our DFT code projects the states on free atoms' orbitals, made orthogonal by Löwdin's method, and our own script averages over energy, so counts and shares are approximate.", "A shell's centre is the mean energy of the middle 80% of its filled states, over all its element's atoms, and its marks are the means around their 10% and 90% points. Its count includes its share of the bonds, so a formally empty shell has one too.", "Energies are from the Fermi level, and states are counted down to −12 eV, or −17 for La 5d, Ga 4s and Ga 4p. A shell may have gaps between its marks, so its centre is a mean and needn't be a level. Weight in a distant band can pull a mark far out, and the centre too.", "Densities of states are of both spins, and are converged to about 5%, except beside narrow peaks and in dips. Those at the Fermi level are averaged over about 0.1 eV, so beside a steep edge they take in its tail.", "The rest of the states lies in shells that aren't named, such as most elements' outer s, or in no orbital, as between the atoms. Most metals' empty p shells aren't projected on, so their neighbours' counts and shares take in part of that weight.", "The d shell of La is wide enough to take in part of the neighbours' states, so its weight in the filled states and at the Fermi level can be too high.", "The f shell of La is empty in the free atom, so its count is mixed in from other states, and its weight in the filled states and at the Fermi level depends much on the projection.", "These states are calculated without spin–orbit coupling, which would split Au 5d."], "structure": {"cell": {"a": 17.059, "b": 4.347, "c": 10.42, "beta": 107.86}, "sites": [["La", "2a", 0, 0, 0], ["La", "4i", 0.1532, 0, 0.6986], ["Au", "2d", 0, 0.5, 0.5], ["Au", "4i", 0.0476, 0, 0.3465], ["Au", "4i", 0.2204, 0, 0.3682], ["Au", "4i", 0.3404, 0, 0.054], ["Au", "4i", 0.3751, 0, 0.8122], ["Ga", "4i", 0.2045, 0, 0.108], ["Ga", "4i", 0.3571, 0, 0.5505], ["Ga", "4i", 0.4786, 0, 0.2343]], "relaxed_in": "r²SCAN", "starting_structure": "a calculated one from the Alexandria database"}, "values": {"filled_shells": {"La 5d": {"electrons_per_atom": 2.1, "centre_eV": -2.67, "lower_mark_eV": -7.0, "upper_mark_eV": -0.3}, "La 4f": {"electrons_per_atom": 0.2, "centre_eV": -2.05, "lower_mark_eV": -5.5, "upper_mark_eV": -0.2}, "Au 5d": {"electrons_per_atom": 9.6, "centre_eV": -4.95, "lower_mark_eV": -6.3, "upper_mark_eV": -3.5}, "Ga 4s": {"electrons_per_atom": 1.3, "centre_eV": -6.6, "lower_mark_eV": -9.3, "upper_mark_eV": -1.6}, "Ga 4p": {"electrons_per_atom": 2.4, "centre_eV": -3.26, "lower_mark_eV": -6.9, "upper_mark_eV": -0.4}}, "states_at_the_fermi_level_per_eV_per_atom": 0.43, "mean_states_per_eV_per_atom_in_ranges_from_the_fermi_level": {"−1.5 to 0 eV": 0.44, "−0.3 to 0 eV": 0.43, "0 to 0.3 eV": 0.47, "0 to 1.5 eV": 0.38}, "shares_at_the_fermi_level_percent": {"Ga 4p": 39, "La 5d": 29, "Au 5d": 12, "Ga 4s": 4, "La 4f": 4, "the rest": 12}, "states_at_the_fermi_level_per_eV_per_atom_of_its_element": {"La 5d": 0.75, "La 4f": 0.1, "Au 5d": 0.1, "Ga 4s": 0.051, "Ga 4p": 0.5}}, "ground_state": {"method": "r²SCAN", "program": "our DFT code", "energy_above_hull_meV_per_atom": 12, "magnetic_order": "none"}, "notes_on_the_results": {"notes": ["Within 1.5 eV of the Fermi level the density of states, per eV and atom and averaged over about 0.1 eV, is highest (0.54) at −0.75 eV. Within 1.5 eV of the Fermi level it is lowest (0.27) at the lower end of that range."]}, "run_times": {"this_property": ["Our DFT code, r²SCAN single point with density of states (18 atoms, 324 k-points, 1,792-point k-mesh for the density of states): 8.2 min on 16 vCPUs (Intel Xeon)."]}}